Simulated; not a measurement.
{"formula": "SrPtRhO6", "space_group": "P312", "property": "electronic permittivity and Born charges", "method": {"name": "HSE06 perturbation theory, with the ions held, on the structure from r²SCAN, in its magnetic order", "program": "dft", "known_error": "In our tests of HSE06 on 15 magnetic insulators, beside four in which it gave no value or didn't finish, the electronic permittivity was typically 6% from the measured one, and no crystal's mean error was much over 10%, except in two compounds of Eu, whose values were 20 and 51% too high, but no tested crystal had a moment on a 4d or 5d metal."}, "notes": ["The indices and the reflectance, at normal incidence, hold well below the gap and above the vibrations, and the polarisability is by Clausius and Mossotti's relation. A single permittivity is a mean over directions, and the single index and the reflectance follow from the mean electronic permittivity. The principal indices are listed lowest first, and the birefringence is their spread.", "Tensors have x along a and y in the plane of a and b, and a Born tensor is that of the atom at its site's listed position, with a row for each direction of the field.", "The structure's stability wasn't tested in HSE06.", "The remaining notes are on the crystal's structure and ground state.", "The ground state's two gaps alone don't show whether spin–orbit coupling has inverted the bands.", "The magnetic orders were compared without spin–orbit coupling, which is strong on Rh, and can change which is lowest.", "r²SCAN can choose the wrong magnetic order, or give one to a crystal that really has none."], "caution": "Some of these results are doubtful; see the notes after them.", "structure": {"cell": {"a": 5.207, "c": 5.342}, "sites": [["Sr", "1a", 0, 0, 0], ["Pt", "1d", "1/3", "2/3", 0.5], ["Rh", "1f", "2/3", "1/3", 0.5], ["O", "6l", 0.3732, 0.004, 0.3004]], "relaxed_in": "r²SCAN", "starting_structure": "a calculated one from the Alexandria database"}, "values": {"electronic_permittivity": 16.4, "refractive_index": 4.05, "principal_refractive_indices": [2.434, 4.646, 4.646], "birefringence": 2.212, "reflectance_below_the_gap": 0.364, "electronic_polarisability_Å3_per_formula_unit": 25.1, "electronic_permittivity_tensor": [[21.6, 0, 0], [0, 21.6, 0], [0, 0, 5.93]], "born_charges_e": [{"site": "Sr", "mean": 2.82, "tensor": [[1.22, 0, 0], [0, 1.22, 0], [0, 0, 6.04]]}, {"site": "Pt", "mean": 3.94, "tensor": [[4.54, 0, 0], [0, 4.54, 0], [0, 0, 2.75]]}, {"site": "Rh", "mean": 7.02, "tensor": [[8.19, 0, 0], [0, 8.19, 0], [0, 0, 4.66]]}, {"site": "O", "mean": -2.3, "tensor": [[-0.37, 2.42, 1.39], [-0.89, -4.28, -2.44], [-0.46, -0.5, -2.24]]}]}, "ground_state": {"method": "r²SCAN", "program": "dft", "energy_above_hull_meV_per_atom": 47, "magnetic_order": "antiferromagnetic"}, "notes_on_the_results": {"notes": ["Where the gap without exact exchange is narrow or closed, as it is here, HSE06's electronic permittivity can be far off.", "Spin–orbit coupling may invert the bands, and these values, which leave it out, could then be far off.", "The remaining notes are on the crystal's structure and ground state.", "Without a U, the gap in r²SCAN of a compound with moments on an open d shell can be several times too narrow."]}, "run_times": {"this_property": ["HSE06 single point (18 atoms, 48 k-points, spin-polarised): 45 s on 16 vCPUs (Intel Xeon).", "HSE06 DFPT permittivity and Born charges with their ground state (18 atoms, 48 k-points, further k-points of its own for the field's response, spin-polarised): 37 min on 32 vCPUs (Intel Xeon).", "Together these used 20 vCPU-hours."]}}